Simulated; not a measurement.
{"formula": "CsHgGa2Br8", "space_group": "R-3", "property": "magnetic ground state among collinear orders", "method": {"name": "r²SCAN+rVV10", "program": "dft", "known_error": "On insulators without a U in our tests, it told rightly whether a magnet has a net moment or is an antiferromagnet in 124 of 135, missed measured ordered moments by 0.4 μB on average, and gave an order to 9 of 22 that really have none. Its competing phases and elements may have used any of our builds. Put on one zero, their energies agreed within 0.13 meV per atom in nine of ten, but about one magnetic run in fifty ended in another state."}, "notes": ["The moments are spins alone, and a site's is that within a sphere whose radius is about 0.4 of its atom's shortest bond.", "A label such as Br2 counts that element's sites, in the structure's order.", "The values with spin–orbit coupling rest on a further run, with no atom moved and the spins started along c. All the others leave it out.", "The nearest spins form triangles, whose three spins can't all be opposed. So a non-collinear order, which this search leaves out, may be lower."], "caution": "Some of these results are doubtful; see the notes after them.", "values": {"magnetic_order": "antiferromagnetic", "kind_of_order_is_decided_in_this_method": true, "net_moment_μB_per_formula_unit": 0.0, "site_moments_μB": {"Hg": [0.39, -0.39], "Br2": [0.04, -0.04]}, "with_spin_orbit": {"sizes_of_spin_moments_μB": {"Hg": 0.39}}, "without_it_on_the_same_k_points": {"sizes_of_spin_moments_μB": {"Hg": 0.39}}, "list_of_orders": [{"order": "the ground state's order (spins opposed in 2/3 of the Hg–Hg pairs at 6.88 Å and 1/3 at 10.52 Å)", "energy_meV_per_magnetic_atom": -1.8}, {"order": "spins opposed in 2/3 of the Hg–Hg pairs at 6.88 Å and 2/3 at 10.52 Å", "energy_meV_per_magnetic_atom": -1.4}, {"order": "spins opposed in none of the Hg–Hg pairs at 6.88 Å and all at 10.52 Å", "energy_meV_per_magnetic_atom": -0.6}, {"order": "parallel spins", "energy_meV_per_magnetic_atom": 0}]}, "structure": {"cell": {"a": 6.882, "c": 29.226}, "sites": [["Cs", "3a", 0, 0, 0], ["Hg", "3b", 0, 0, 0.5], ["Ga", "6c", 0, 0, 0.2538], ["Br", "6c", 0, 0, 0.3336], ["Br", "18f", -0.0057, 0.3658, 0.4392]], "relaxed_in": "r²SCAN+rVV10", "starting_structure": "a calculated one from the Alexandria database"}, "ground_state": {"method": "r²SCAN+rVV10", "program": "dft", "energy_above_hull_meV_per_atom": 73}, "notes_on_the_results": {"notes": ["By their coarse meshes of k-points, the list's energies can be several meV off.", "Spins are opposed in 2/3 of the Hg–Hg pairs at 6.88 Å. The spins form alternating (101) layers, 5.8 Å apart. With its spins parallel, the net moment is 1.00 μB per formula unit, which counts the spin outside the spheres too.", "This is the lowest state found from five collinear starts. The list's distances and energies, per Hg, are from rougher runs with fewer k-points, on the structure relaxed from parallel spins. With the full k-points, and relaxed only where that promised a gain, this state lies 1.3 meV per Hg below parallel spins. Relaxing this order promised next to no gain, so its structure is the one to which the parallel start relaxed. The list leaves out the state without moments, which lies at +115.", "In r²SCAN+rVV10, a gap as narrow as this crystal's is often half the real one, or less."]}}